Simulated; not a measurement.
{"formula": "CsMnCrF6", "space_group": "P312", "property": "refractive index and optical absorption", "method": {"name": "r²SCAN+U by independent particles, moved to HSE06's gap, without excitons, local fields, phonons or spin–orbit coupling", "program": "dft", "known_error": "We have no test on magnets, and in our tests on 54 other crystals with direct gaps over 1.2 eV, it missed the refractive index measured below the gap by 3% on average."}, "notes": ["In a magnet one shift for all transitions is crude, and those within an ion's own shell, which colour many such crystals, are missing.", "The onsets share the error of HSE06's gap. In our tests on 44 magnetic insulators of 3d metals, HSE06 missed the measured gap, mostly an edge of absorption, by 0.7 eV on average, and was usually too wide.", "Coordinates of k are in the reciprocal axes of the conventional cell.", "The remaining notes are on the crystal's structure and ground state.", "In our tests on five chlorides and bromides, the gap in r²SCAN with a U was up to 1.5 eV too narrow. We have tested no fluoride, whose gap may be several eV too narrow.", "r²SCAN+U can choose the wrong magnetic order, or give one to a crystal that really has none."], "caution": "Some of these results are doubtful; see the notes after them.", "values": {"refractive_index_at_long_wavelengths": 1.45, "electronic_permittivity": 2.1, "refractive_index_at_589_nm": 1.46, "refractive_index_at_589_nm_by_polarisation": {"across c": 1.47, "along c": 1.45}, "birefringence_at_long_wavelengths": 0.016, "birefringence_at_589_nm": 0.017, "abbe_number": 65, "onset_of_direct_absorption_at_1_per_μm_eV": 5.07, "onset_above_band_gap_eV": 0.02, "onset_of_direct_absorption_at_10_per_μm_eV": 8.25, "direct_absorption_at_589_nm_per_μm": 0, "efficiency_of_an_ideal_solar_cell_0.5_μm_thick_by_direct_absorption_percent": 0.0}, "structure": {"cell": {"a": 5.457, "c": 6.464}, "sites": [["Cs", "1a", 0, 0, 0], ["Mn", "1d", "1/3", "2/3", 0.5], ["Cr", "1f", "2/3", "1/3", 0.5], ["F", "6l", 0.3927, 0.0281, 0.3324]], "relaxed_in": "r²SCAN+U (U = 1.7 eV on Mn and 1 eV on Cr)", "starting_structure": "a calculated one from the Alexandria database"}, "ground_state": {"method": "r²SCAN+U", "program": "dft", "energy_above_hull_meV_per_atom": 38, "magnetic_order": "ferromagnetic", "kind_of_order_is_decided_in_this_method": false}, "notes_on_the_results": {"notes": ["Every transition is moved up by 1.43 eV, which makes the least direct gap 5.05 eV, as in HSE06. That is also its band gap.", "The transition across r²SCAN+U's least direct gap, at a point near k = (0.34, 0.33, 0.03), is weak: its Kane energy 2|p|²/m is 0.02 eV, as a mean over polarisations (0.03 across c and 0.00 along c). No transition at that point up to 3.0 eV higher has a mean Kane energy of 1 eV.", "Some polarisation reaches 1 per μm at 5.06 eV, but from 5.35 to 5.64 eV none does, and only at 5.75 eV do they all. By axis, it is first reached at 5.06 eV across c and 5.65 eV along c. In between, the strongest absorption falls back to 0.00 per μm, at 5.48 eV.", "Up to 12 eV, the mean ε₂, smoothed by 0.1 eV, has peaks of 0.30 at 5.2 eV, 1.5 at 8.6 eV, 2.1 at 9.9 eV and 2.0 at 11.1 eV.", "A weaker band lies below the main absorption, and the onset at 1 per μm may be either's.", "The remaining notes are on the crystal's structure and ground state.", "The crystal lies 38 meV per atom above another structure of this formula, one from the Materials Project in space group Imma.", "The magnetic order is undecided, since the lowest states are too close to rank with confidence."]}, "run_times": {"this_property": ["HSE06 single point with band energies (9 atoms, 48 k-points, bands at 7 k-points, spin-polarised): 76 s on 16 vCPUs (Intel Xeon).", "r²SCAN+U single point with independent-particle optics (9 atoms, 294 k-points, 88 bands, k·p interpolation between the k-points, spin-polarised): 2.0 min on 4 vCPUs (Intel Xeon).", "r²SCAN+U single point with independent-particle optics (9 atoms, 294 k-points, 1 k-point for the optics, 29 empty bands, spin-polarised): 80 s on 4 vCPUs (Intel Xeon).", "Together these used 34 vCPU-minutes."]}}